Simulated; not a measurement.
{"formula": "NaMnGe2O6", "space_group": "C2/c", "property": "Bader charges", "method": {"name": "r²SCAN+U (U = 1.7 eV on Mn), with Bader's analysis of the density", "program": "our DFT code", "known_error": "In our tests on over 100 crystals, our DFT code's and VASP's mean charges of an element differed by 0.01 e in the median, and by about 0.3 e at most, in perchlorates, where our DFT code's match a calculation with all the electrons."}, "notes": ["A Bader charge is not an oxidation state: in a salt it's usually smaller, and in an alloy it also counts how the atoms share the space.", "Our own script averages the atoms' charges, and gives any maximum of the density on a bond between two like atoms of a non-metal or metalloid to those atoms.", "The remaining notes are on the crystal's structure and ground state.", "In our tests on oxides, the gap in r²SCAN with a U missed measured ones by 0.5 eV on average, and was about as often too wide as too narrow.", "r²SCAN+U can choose the wrong magnetic order, or give one to a crystal that really has none."], "values": {"mean_charges_e": {"Na": 0.89, "Mn": 1.9, "Ge": 2.5, "O": -1.3}, "mean_basin_volumes_Å3": {"Na": 8.1, "Mn": 8.0, "Ge": 7.6, "O": 14.2}}, "structure": {"cell": {"a": 9.854, "b": 8.716, "c": 5.597, "beta": 104.77}, "sites": [["Na", "4e", 0, 0.1967, 0.25], ["Mn", "4e", 0, 0.588, 0.25], ["Ge", "8f", 0.2083, 0.0932, 0.7564], ["O", "8f", 0.1092, 0.419, 0.1535], ["O", "8f", 0.1353, 0.0148, 0.9856], ["O", "8f", 0.1379, 0.2743, 0.6847]], "relaxed_in": "r²SCAN+U (U = 1.7 eV on Mn)", "starting_structure": "a calculated one from the Materials Project"}, "ground_state": {"method": "r²SCAN+U", "program": "our DFT code", "energy_above_hull_meV_per_atom": 3, "magnetic_order": "ferromagnetic"}, "run_times": {"this_property": ["Our DFT code, r²SCAN+U single point with Bader charges (20 atoms, 224 k-points, spin-polarised): 42 s on 16 vCPUs (AMD EPYC)."]}}